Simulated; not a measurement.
{"formula": "Ge2As2Te5", "space_group": "P-3m1", "property": "orbital make-up of the electronic states", "method": {"name": "r²SCAN+rVV10, with Löwdin's projections of the states", "program": "our DFT code", "known_error": "In our tests on 61 crystals, our DFT code and VASP agreed within 0.05 eV on a centre and 1 point on a share nine times in ten, but another choice of orbitals often changes a share by 10 to 60% of itself, and typically moves a centre by 0.1 eV, or by 0.3 for an early metal's d and 0.7 for a metal's p."}, "notes": ["Our DFT code projects the states on free atoms' orbitals, made orthogonal by Löwdin's method, and our own script averages over energy, so counts and shares are approximate.", "A shell's centre is the mean energy of the middle 80% of its filled states, over all its element's atoms, and its marks are the means around their 10% and 90% points. Its count includes its share of the bonds, so a formally empty shell has one too.", "Energies are from the valence-band top, and states are counted down to −17 eV. A shell may have gaps between its marks, so its centre is a mean and needn't be a level. Weight in a distant band can pull a mark far out, and the centre too.", "The shares of the highest filled and the lowest empty state are means over any states that are degenerate with them. Those within 0.3 eV can differ, since a flatter band nearby can outweigh that state.", "The rest of the states lies in shells that aren't named, such as most elements' outer s, or in no orbital, as between the atoms.", "These states are calculated without spin–orbit coupling, which would split Te 5p, and could mix or swap the make-up of the band edges.", "The remaining notes are on the crystal's structure and ground state.", "The ground state's two gaps alone don't show whether spin–orbit coupling has inverted the bands.", "With spin–orbit coupling a gap in r²SCAN+rVV10 is usually too narrow, unless the bands are inverted, so it needn't be nearer the real one than the gap without."], "caution": "The crystal's structure or ground state is in some doubt; see the notes after the results.", "values": {"filled_shells": {"Ge 4s": {"electrons_per_atom": 1.8, "centre_eV": -7.49, "lower_mark_eV": -11.4, "upper_mark_eV": -1.2}, "Ge 4p": {"electrons_per_atom": 2.2, "centre_eV": -4.05, "lower_mark_eV": null, "upper_mark_eV": -1.6}, "As 4s": {"electrons_per_atom": 1.9, "centre_eV": -10.95, "lower_mark_eV": -13.8, "upper_mark_eV": -3.5}, "As 4p": {"electrons_per_atom": 3.0, "centre_eV": -4.28, "lower_mark_eV": -9.3, "upper_mark_eV": -2.1}, "Te 5s": {"electrons_per_atom": 1.8, "centre_eV": -11.36, "lower_mark_eV": -13.3, "upper_mark_eV": -6.8}, "Te 5p": {"electrons_per_atom": 4.1, "centre_eV": -3.0, "lower_mark_eV": -6.9, "upper_mark_eV": -0.8}}, "shares_within_0.3_eV_of_the_valence_band_top_percent": {"Te 5p": 69, "Ge 4s": 15, "As 4p": 6, "Ge 4p": 4, "As 4s": 3, "Te 5s": 2, "the rest": 2}, "shares_within_0.3_eV_of_the_conduction_band_bottom_percent": {"As 4p": 36, "Te 5p": 27, "Ge 4p": 27, "Te 5s": 5, "Ge 4s": 1, "the rest": 3}, "shares_of_the_highest_filled_state_percent": {"Te 5p": 75, "Ge 4s": 16, "As 4s": 3, "As 4p": 2, "Te 5s": 1, "Ge 4p": 1, "the rest": 3}, "shares_of_the_lowest_empty_state_percent": {"As 4p": 42, "Ge 4p": 34, "Te 5p": 14, "Te 5s": 7, "the rest": 3}}, "structure": {"cell": {"a": 4.117, "c": 16.741}, "sites": [["Ge", "2d", "1/3", "2/3", 0.1053], ["As", "2c", 0, 0, 0.3181], ["Te", "1a", 0, 0, 0], ["Te", "2d", "1/3", "2/3", 0.4101], ["Te", "2d", "1/3", "2/3", 0.7925]], "relaxed_in": "r²SCAN+rVV10", "starting_structure": "a calculated one from the Materials Project"}, "ground_state": {"method": "r²SCAN+rVV10", "program": "our DFT code", "energy_above_hull_meV_per_atom": 30, "magnetic_order": "none"}, "notes_on_the_results": {"notes": ["Part of Ge 4p lies far down, among the s bands, which pull its lower mark down to −11.0 eV, so that isn't given as a value.", "The remaining notes are on the crystal's structure and ground state.", "In r²SCAN+rVV10, a gap as narrow as this crystal's is often half the real one, or less."]}, "run_times": {"this_property": ["Our DFT code, r²SCAN+rVV10 single point with density of states (9 atoms, 192 k-points, 1,024-point k-mesh for the density of states): 20 s on 16 vCPUs (Intel Xeon)."]}}